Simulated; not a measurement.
{"step": "Rh(CH2CHCH2)(CO)2* → Rh(CH2CHCH)(CO)2* + H*", "covered_by": "I*, 12 in the cell, or 7.6 a nm²", "face": "MnP-type RhSi(011)", "about": "Part of a network of reactions for the thermal atomic layer deposition of RhSi on itself. The slab was cut from the crystal at rev-vdW-DF2's lattice (a = 5.570, b = 3.107, c = 6.393 Å), and is 7.0 Å thick, with its lowest 50% of atoms held and Si outermost. In rev-vdW-DF2 it had the lowest surface energy of 38 endings of 9 low-index faces that aren't polar, each in its smallest cell, at chemical potentials midway between those of the film's equilibria with its two neighbouring solids. In rev-vdW-DF2's tests of this slab with Cl, CO and an adatom, a finer k-mesh than the energies' moved an energy of adsorption by up to 0.02 eV (1.2%), and more held layers by 0.05 eV (3.8%), where the percentages are of those energies' mean size. The film is taken to be this form of the crystal, though it may grow in another, or be amorphous.", "method": "Plane-wave PAW DFT in our DFT code. rev-vdW-DF2 made the structures and vibrations, from starts that learned potentials proposed, and r²SCAN+rVV10, optB88-vdW and RPBE are single points on those structures. optB88-vdW is close kin to rev-vdW-DF2, so their agreement shows little. RPBE has no dispersion, so it binds large fragments too weakly, to the slab and to each other. A star marks what is adsorbed. Energies are electronic, with no zero-point energy unless they say so. PET-MAD ran with D3 dispersion. The slab is Rh48Si48, with its lowest 48 atoms held, in a cell of 1.58 nm² by 27.5 Å, with a dipole correction. Its k-mesh is 2×2 shifted for structures and 2×2 shifted for energies, which are extrapolated from a Gaussian smearing of 0.2 eV. Each energy had a search for lower electronic states. rev-vdW-DF2's also tested for a magnet, and the other methods have spin only where it found one. In a bond or a structure the slab's atoms are marked (s) and the layer's (l), and z is from the slab's highest atom under the layer alone. Atoms count as bonded within 1.22 times the sum of their covalent radii plus 0.1 Å, and hollows of different stacking aren't told apart. Wavenumbers are with the slab held still, so by the reduced mass the stretch of a bond to one of its atoms is too low, by up to about half where that atom is much the lighter. The layer is held still too, so the stretch of a heavy atom's bond to one of its light atoms can be several times too low. The layer's copies are spectators, and whatever the equation names is added to them. Every structure has that same count, which stay whole on the slab but are arranged anew, and its energy is taken against the layer alone, as its own search arranged it, which needn't be the lowest way. What is added can squeeze the spectators into the rest of a small cell, which can cost more than on a wide face at this coverage. Only a metal atom that is added, bare or in a complex, may bond to spectators, and not if one of its ligands is their like. Any other bond to one counts as another species, and so as another step. Whether such a layer would form, or last at a process's temperature, isn't tested here. Each reactant and product is at its lowest found, in a cell of its own with the whole layer. But Rh(CH2CHCH2)(CO)2* was sought by landing the free molecule, so a lower form may lie behind a barrier. A path may pass through such a form, and the values still count from the given one.", "the_layer_alone_in_rev-vdW-DF2": {"copies_by_their_bonds": {"I to 2 Rh and 1 Si": 8, "I to 1 Si": 4}}, "search": "The learned potential PET-MAD began 18 scans and 40 guesses with the bonds half made, tried tops in 64 further arrangements of the spectators, and refined the lowest. DFT tried 2 of its lowest paths, and a lower one may exist. Moves between sites, of the spectators too, are taken to be faster than the step.", "known_errors": ["Against 15 barriers of small molecules on Ru, Rh, Ir and NiAl, derived from measurements (three are those of functionals that match molecular beams, one of them RPBE), the mean absolute error was 0.41 eV (46% of the mean size) in rev-vdW-DF2, 0.50 (55%) in r²SCAN+rVV10, 0.35 (39%) in optB88-vdW and 0.16 (18%) in RPBE. On average rev-vdW-DF2 put the 7 from the gas 0.56 eV (77%) too low, the 5 splittings on the surface 0.29 eV (31%) too low and the 3 recombinations 0.28 eV (22%) too high. In rev-vdW-DF2, 29 differences between them of over 0.2 eV (0.87 on average) were 58% off, and 86% had the right sign. So rev-vdW-DF2 missed our pass mark (0.2 eV and 25%, with differences under 50% off and 85% right in sign). RPBE met it. Trends between faces are barely tested. No measured case had a halogen, a precursor or a large ligand, or was on Mo or a silicide.", "In all 26 whole reactions that were checked against tabulated enthalpies (of metal halides, carbonyls and RuO₄), all four methods put the way from the gaseous precursor to the film too far uphill, by a mean 1.6 to 1.9 eV a molecule (47% to 57% of the mean size). Their spread doesn't show this error, and how it's shared among the steps is unknown.", "That check is of clean faces. Among spectators only two values were checked, water's binding among O on Ru and CO's barrier to burning among O on Rh (with 0.44 of a layer, against the measured 0.5), and the mean absolute error was 0.18 eV (20% of the mean size) in rev-vdW-DF2, 0.33 (37%) in r²SCAN+rVV10, 0.18 (21%) in optB88-vdW and 0.27 (30%) in RPBE. These are too few for a pass.", "A lower arrangement may exist. A fragment that is no step's reactant has seldom had such a start.", "Of 161 random states and tops on covered faces, a search twice as long from another seed found one lower by over 0.1 eV for 29 (18%), by 1.12 eV at most, and only a higher one for 25. It found one for 1 of the 2 that had none.", "In 14 random cases with no spin in the narrower cells, VASP's r²SCAN+rVV10 gave the saddles' heights over their two ends within 0.008 eV of this program's on average (1.0% of their mean size), and 0.04 eV at worst."], "outcome": "On the lowest proposed path DFT couldn't converge this step's saddle, so the barrier is only an estimate, which may be too high or too low. The top is no stationary point: DFT relaxed it with its reacting coordinates held where PET-MAD's path was highest, and with springs on any other bond within the adsorbate that was about to part. ", "entrance": {"about": "A rough estimate of what it costs to get through the layer. PET-MAD pressed the molecule through the layer onto the slab and lifted it off in several ways, and DFT relaxed only the highest point of the lowest one or two, with the height of its centre held and springs that keep its bonds from stretching far, which can raise it. A point whose layer then moved by over 0.8 Å is passed over, so the easiest way in may be lower. It lay 3.9 Å from the slab. That is no saddle, it includes any rearranging of the layer, and the factor has no entropy. In rev-vdW-DF2 it takes 2.2 eV/Å to hold it there, so it's on a steep slope, and the top lies elsewhere. The layer moved by up to 0.4 Å in that relaxation, so a point further in may lie higher.", "above_the_free_molecule_eV": {"rev-vdW-DF2": 1.38, "r²SCAN+rVV10": 1.2, "optB88-vdW": 1.39, "RPBE": 3.12, "range": "1.92 eV, 108% of their mean size (0.19 eV without RPBE)", "signs": "agree"}, "°C": [200, 300, 400], "log10_Boltzmann_factor": {"rev-vdW-DF2": [-14.7, -12.2, -10.4], "r²SCAN+rVV10": [-12.7, -10.5, -9.0], "optB88-vdW": [-14.8, -12.2, -10.4], "RPBE": [-33.2, -27.4, -23.4], "range": [20.5, 16.9, 14.4], "range_without_RPBE": [2.1, 1.7, 1.4]}}, "in_rev-vdW-DF2": {"apart": {"Rh(CH2CHCH2)(CO)2*": "it lies clear of the slab"}, "at_the_top": {"bonds_to_the_slab_Å": {"Rh1–Si(s)": [2.35, 2.64], "Rh1–Rh(s)": [2.86, 2.91, 2.98, 3.01], "C2–Si(s)": [1.95], "H8–Rh(s)": [1.73], "C12–Rh(s)": [2.09]}, "own_bonds_Å": {"C2–C5": 1.48, "Rh1–C7": 2.09, "C5–C7": 1.34, "Rh1–H8": 2.01, "Rh1–C10": 1.88, "C10–O11": 1.15, "Rh1–C12": 1.99, "C12–O13": 1.17}, "bader_charge_e": -0.94, "bader_charges_e": {"Rh1": 0.15, "C2": -0.64, "C5": -0.02, "C7": -0.2, "C10": 1.01, "O11": -1.11, "C12": 0.82, "O13": -1.12}, "work_function_eV": {"the_layer_alone": 4.93, "with_it": 4.97}, "wavenumbers_cm-1": "329i 70 111 128 147 156 168 207 238 264 330 357 395 410 432 445 451 497 526 574 628 638 729 740 896 959 977 1095 1142 1205 1261 1371 1535 1829 2006 2846 2991 3012 3061", "to_the_nearest_spectators_Å": ["H4–I(l) 2.55", "H3–I(l) 2.81", "C5–I(l) 3.05"]}}, "notes": ["Rh(CH2CHCH2)(CO)2* is bound differently on the clean face (Rh to 4 Rh and 2 Si; C to 1 Si; C to 1 Rh (×2)), so the two faces' values are of unlike states.", "In RPBE the reactant lies above the free molecule at this structure, so barriers and rates from that state mean little there."], "doubts": ["Some of these results are doubtful; see the notes after them."], "notes_on_the_results": {"doubts": ["In rev-vdW-DF2 1 of 5 starts of Rh(CH2CHCH2)(CO)2* didn't stay as they were. The lowest of those bonded to a spectator, or changed or pushed off one, 1.76 eV above the given state."]}, "run_times": ["a search for a fragment's layers with the learned potential PET-MAD (116 atoms): 2,621 s on 16 vCPUs (AMD EPYC).", "anneals by molecular dynamics, and relaxations with a learned potential, and not DFT (108 atoms): 114 s on one shared H100.", "relaxations with a learned potential, and not DFT (108 atoms): 2 s on one shared H100.", "rev-vdW-DF2 relaxation of a slab in our DFT code, 3 runs (108 atoms): 125 to 644 s each on 16 vCPUs (AMD EPYC, Intel Xeon).", "rev-vdW-DF2 single point on a slab in our DFT code, with a search for lower electronic states, 4 runs (108 to 121 atoms): 70 to 1,383 s each on 16 vCPUs (AMD EPYC, Intel Xeon).", "a search for a fragment's poses with the learned potential PET-MAD (109 atoms): 1,769 s on 16 vCPUs (AMD EPYC).", "a search for a step's saddles with the learned potential PET-MAD, 2 runs (109 to 121 atoms): 1,468 to 2,322 s each on 16 vCPUs (AMD EPYC).", "a search for a fragment's poses among spectators with the learned potential PET-MAD (121 atoms): 873 s on 16 vCPUs (AMD EPYC).", "rev-vdW-DF2 search for a saddle and its ends in our DFT code, with the learned potential PET-MAD choosing the steps (121 atoms): 5,548 s on 16 vCPUs (Intel Xeon).", "r²SCAN+rVV10 single point on a slab in our DFT code, with a search for lower electronic states, 2 runs (108 to 121 atoms): 424 to 592 s each on 16 vCPUs (Intel Xeon).", "optB88-vdW single point on a slab in our DFT code, with a search for lower electronic states, 2 runs (108 to 121 atoms): 51 to 100 s each on 16 vCPUs (AMD EPYC, Intel Xeon).", "RPBE single point on a slab in our DFT code, with a search for lower electronic states, 2 runs (108 to 121 atoms): 34 to 104 s each on 16 vCPUs (AMD EPYC, Intel Xeon).", "rev-vdW-DF2 force constants of an adsorbate by finite differences in our DFT code, 3 runs (121 atoms): 695 to 2,528 s each on 16 vCPUs (AMD EPYC, Intel Xeon)."]}